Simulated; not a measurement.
{"formula": "(H3O)2C2O2N8", "space_group": "C2/m", "property": "lattice thermal conductivity", "of": {"temperature_K": 300}, "method": {"name": "harmonic phonons by finite displacements in r²SCAN+rVV10", "program": "Our DFT code for the forces and phonopy 4.13 for the interpolation, with our own scripts for the force constants and sums", "known_error": "In our tests of r²SCAN, 11 of 136 crystals with a measured structure had an imaginary mode, and in 7 crystals whose lowest mode was at 20i to 73i cm⁻¹, VASP's lay within 9 cm⁻¹ of it."}, "notes": ["The low modes, which move whole molecules or free atoms against one another, weren't tested against measurement.", "Wavevectors q are in the reciprocal axes of the conventional cell.", "The remaining notes are on the crystal's structure and ground state.", "In a crystal of molecules, the gap in r²SCAN+rVV10 was typically 35 to 45% narrower than by G₀W₀ in our tests."], "caution": "Some of these results are doubtful; see the notes after them.", "structure": {"cell": {"a": 7.568, "b": 5.935, "c": 8.542, "beta": 116.79}, "sites": [["C", "4i", 0.0233, 0, 0.0906], ["H", "4i", 0.3785, 0, 0.8088], ["H", "4i", 0.3305, 0, 0.5841], ["H", "4i", 0.4236, 0, 0.2555], ["O", "4i", 0.3036, 0, 0.9349], ["O", "4i", 0.4288, 0, 0.712], ["N", "4i", 0.0197, 0, 0.6731], ["N", "4i", 0.1125, 0, 0.8477], ["N", "4i", 0.1689, 0, 0.3706], ["N", "4i", 0.2014, 0, 0.2299]], "relaxed_in": "r²SCAN+rVV10", "starting_structure": "a measured one from the Crystallography Open Database"}, "values": {"conductivity_W_per_m_K": null}, "ground_state": {"method": "r²SCAN+rVV10", "program": "our DFT code", "energy_above_hull_meV_per_atom": 440, "magnetic_order": "none"}, "notes_on_the_results": {"notes": ["No conductivity was calculated, since the Boltzmann equation needs every phonon to be real.", "There are imaginary modes at 6 of the 6 wavevectors that were calculated. The lowest calculated mode is 117i cm⁻¹ at q = (1, 0, 1/2). It has 63% of its kinetic energy on O and 36% on N, and moves the atoms mostly along b. O moves furthest. So the crystal would distort at 0 K, unless zero-point motion prevents it. Heat can make such a structure stable, which harmonic phonons can't show.", "The remaining notes are on the crystal's structure and ground state.", "Its volume ends 12% smaller and its cell's b ends 7% shorter than in the measured structure from which it began. The calculation leaves out thermal and zero-point expansion.", "Learned potentials relaxed some other structures of this formula and put them higher, and DFT didn't calculate them, so one may still be lower."]}, "run_times": {"this_property": ["Our DFT code, r²SCAN+rVV10 single point, 161 runs: from 3 s (20 atoms, 120 k-points) to 34 s (40 atoms, 60 k-points) on 16 vCPUs, summing to 39 min.", "Our DFT code, r²SCAN DFPT permittivity and Born charges with their ground state (20 atoms, 63 k-points, further k-points of its own for the field's response): 17 s on 16 vCPUs (Intel Xeon).", "phonopy, phonon spectrum and thermal properties from given force constants (20 atoms): 13 s on 4 vCPUs (AMD EPYC).", "phonopy, phonon density of states from given force constants (20 atoms): 7 s on 4 vCPUs (AMD EPYC).", "Together these used 11 vCPU-hours."]}}